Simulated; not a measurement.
{"formula": "SiC", "space_group": "P6_3mc", "property": "barrier to an ion's migration", "of": {"ion": "C", "charge": -4, "mechanism": "vacancy", "path": "the easiest"}, "method": {"name": "r²SCAN in a supercell, on paths from nudged elastic bands in the learned potential PET-MAD", "program": "Our DFT code, with UPET 0.3.1 and ASE 3.30 for the paths", "known_error": "Ions with a charge of over 2, whose supercells err more, weren't tested against measurements, but plain r²SCAN missed 15 measured barriers of other vacancies by 0.12 eV on average."}, "notes": ["The remaining notes are on the crystal's structure and ground state.", "A crystal with this formula and space group has been made, but this one began from another, predicted structure, and needn't have the same arrangement of atoms.", "The gap in r²SCAN is typically 20 to 30% too narrow, by our tests."], "caution": "Some of these results are doubtful; see the notes after them.", "values": {"barrier_eV": null}, "structure": {"cell": {"a": 3.078, "c": 10.076}, "sites": [["Si", "2a", 0, 0, 0], ["Si", "2b", "1/3", "2/3", 0.25], ["C", "2a", 0, 0, 0.1874], ["C", "2b", "1/3", "2/3", 0.4381]], "relaxed_in": "r²SCAN", "starting_structure": "a calculated one from the Alexandria database"}, "ground_state": {"method": "r²SCAN", "program": "our DFT code", "energy_above_hull_meV_per_atom": 0, "magnetic_order": "none"}, "notes_on_the_results": {"notes": ["No barrier is given, since with the charge of C as a simple ion, the vacancy's supercell has an empty level that is no higher than the top of the crystal's valence band, so the vacancy wouldn't keep that charge in r²SCAN.", "The search ran in the learned potential PET-MAD, in a supercell of 72 atoms that repeats every 9.2 Å, with the crystal's lattice held. The vacancy is made by removing C⁴⁻, against a uniform background charge. C has covalent bonds here, so a real vacancy may take a lower charge.", "As the potential relaxes it, without DFT, the vacancy is lowest at C2. It is 0.05 eV higher at C1. In r²SCAN, with the potential's correction for the cell's size, C1 is the lowest, and C2 is 0.01 eV higher.", "Energies are counted from the vacancy's lowest form, and the potential's values, with the same correction for the cell's size, are in brackets. Those come from structures that the potential relaxed and DFT didn't. The vacancy's hop calculated in r²SCAN is one from C2 to C2, of 3.08 Å along a, with its saddle at 4.13 eV (4.29).", "The potential's own energies, on structures that it relaxed and DFT didn't, give 4.29 eV. Taken as they stand, DFT's give a path in the ab plane at 4.13 eV, which includes +0.13 eV for the cell's size, from structures that the potential relaxed and DFT didn't. That figure fails a check, so it may be far off, and doesn't count as a value.", "In the supercell the potential has 4.15 eV for the saddle that limits its own easiest path, and on the same structures, with no atom moved, a second potential, PET-OMat, has 4.18 eV.", "The remaining notes are on the crystal's structure and ground state.", "Another structure of this formula is level with the crystal within the error of its estimate. The estimate rests on a stored DFT result in VASP's r²SCAN, shifted by a fit to the scale of our DFT code's r²SCAN. Only the shift depends on a structure that a learned potential relaxed."]}, "run_times": {"this_property": ["The learned potential PET-MAD, relaxations and nudged elastic bands for a vacancy's hops (71 atoms, at least 4 paths, minima and saddles relaxed again with 215 atoms): 3.1 min on 16 vCPUs (AMD EPYC).", "The learned potential PET-MAD, finite-difference Hessian to precondition DFT's steps, 3 runs (71 atoms): 39 to 44 s each on 4 vCPUs (Intel Xeon), summing to 2.1 min.", "Our DFT code, r²SCAN single point, 18 runs (71 atoms, 1 k-point, charged cell): 8 to 27 s each on 4 vCPUs, summing to 3.4 min.", "Together these used 72 vCPU-minutes."]}}